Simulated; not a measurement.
{"material": "amorphous B₆₀C₁₇N₁₅H₈ at 2.468 g/cm³", "family": "covalent amorphous films", "design": {"base": "B", "second": "H", "second_percent": 8, "third": "N", "third_percent": 15, "fourth": "C", "fourth_percent": 17, "packing": 87}, "nominal_atomic_percent": {"B": 60.0, "C": 17.0, "H": 8.0, "N": 15.0}, "method": "One cell of this glass, which learned potentials quenched from the melt and DFT then relaxed. One cell's values scatter about the glass's. Springs hindered gas molecules from forming while it was hot, and where there is Si they also hinder any O from bonding to C or H. The density is an input. So fast a quench leaves far more dangling bonds than a real film has, and the composition may really crystallise or unmix. VASP then calculated the cells in r²SCAN+rVV10 at one k-point, without spin. A cell counts as relaxed if no force is over 0.15 eV/Å. A learned potential proposes how the ions follow a strain or a field, and directions in which it slides are pinned. That can leave one cell's modulus a fifth too high. The moduli are Voigt's averages, an upper bound. Neighbours are counted within 0.4 Å of the sum of their covalent radii but not across four-membered rings, and their means are over the atoms other than hydrogen. The mean bond length averages each kind of bond's median, and leaves out bonds to hydrogen. The formation energy is from the elements' crystals and molecules, whose runs had their own cutoff and k-meshes, with no correction. The electrons' responses are plain r²SCAN's. The spectrum is of independent electrons on a finer mesh, with the empty bands raised by HSE06's shift. The index is at 633 nm, from ε∞ in a finite field, with that spectrum's dispersion. A defect's absorption can pull a cell's index below √ε∞.", "check_against_measurements": {"summary": "Against measurements on deposited films, at their measured densities, this method's mean error, and its root-mean-square error in a change, were: Young's modulus 15% high and 31% (9 cases, and 4 with no value); index 31% high and 76% (10 cases, and 7 with no value); dielectric constant κ 4% low and 23% (13 cases, and 1 with no value). Over amorphous materials of all sorts, they were 1% high and 2% for 50 bond lengths, and 1% high and 13% for 53 coordination numbers. The index did no better than predicting no change. No formation energy or thermal conductivity was compared.", "properties": {"Young's modulus": {"bar": "missed, with an error in a change of 31%, against a bar of 22% and 143% for predicting no change", "least_change_taken_as_resolved": "37%"}, "dielectric constant κ": {"bar": "missed, with an error in a change of 23%, against a bar of 15% and 40% for predicting no change", "least_change_taken_as_resolved": "27%"}, "mean bond length": {"bar": "missed, with an error in a change of 2.7% among films, against a bar of 2% and 22% for predicting no change", "least_change_taken_as_resolved": "4%"}, "mean coordination number": {"bar": "missed, with an error in a change of 13% (15% among films), against a bar of 10% and 69% for predicting no change", "least_change_taken_as_resolved": "17%"}}, "failed": {"refractive index": "an error in a change of 76%, against a bar of 3.5% and 18% for predicting no change"}}, "atoms_in_the_cell": {"B": 63, "C": 18, "H": 9, "N": 16}, "density_g_per_cm3": 2.468, "youngs_modulus_gpa": 325.776, "mean_coordination": 4.33, "mean_bond_length_angstrom": 1.625, "formation_energy_ev_per_atom": -0.128, "pressure_gpa": 7.856, "static_dielectric_constant": 10.403, "refractive_index": 2.972, "bulk_modulus_gpa": 219.14, "shear_modulus_gpa": 130.078, "electronic_dielectric_constant": 7.343, "hse06_gap_between_levels_at_gamma_ev": 1.329, "failures": [], "structure_from_the_learned_potential": {"cubic_cell_side_angstrom": 9.128, "positions_angstrom": {"B": [[1.171, 8.444, 4.188], [9.014, 5.349, 3.046], [7.202, 8.988, 8.396], [0.711, 3.317, 8.702], [1.779, 5.815, 5.586], [8.912, 3.838, 6.028], [9.075, 5.505, 6.008], [8.65, 1.211, 6.743], [4.918, 7.875, 4.887], [6.054, 8.727, 6.848], [8.263, 8.743, 3.784], [4.798, 0.629, 1.189], [3.817, 4.616, 6.041], [4.839, 0.757, 6.381], [3.009, 4.842, 4.525], [1.821, 6.113, 3.641], [8.158, 5.03, 4.648], [6.986, 3.429, 8.139], [8.497, 0.591, 1.518], [1.321, 1.366, 6.198], [7.19, 2.413, 0.476], [1.419, 8.108, 0.381], [9.066, 1.778, 8.312], [7.553, 4.835, 1.104], [8.05, 7.174, 1.361], [5.87, 5.812, 3.662], [6.659, 6.319, 5.972], [8.301, 7.832, 6.084], [1.637, 1.292, 2.249], [1.382, 3.056, 6.109], [5.564, 3.207, 7.239], [5.016, 2.271, 1.166], [8.37, 1.516, 4.015], [6.042, 4.853, 7.74], [2.124, 0.477, 5.057], [3.899, 0.235, 5.042], [2.831, 8.051, 4.849], [5.336, 0.468, 8.128], [2.544, 7.675, 1.94], [1.713, 2.062, 7.81], [0.726, 0.875, 3.796], [8.274, 2.875, 7.248], [6.06, 3.678, 2.447], [4.028, 5.396, 1.962], [4.47, 1.895, 7.625], [6.599, 0.932, 5.752], [5.832, 0.994, 3.261], [1.913, 3.796, 2.803], [4.125, 6.931, 6.838], [0.274, 6.254, 4.466], [3.866, 2.509, 2.291], [4.213, 7.523, 0.227], [9.105, 2.257, 5.394], [7.549, 6.33, 8.155], [4.123, 5.257, 8.488], [1.164, 4.663, 6.822], [8.757, 3.044, 2.382], [0.897, 0.581, 7.602], [2.057, 5.493, 0.306], [5.723, 2.309, 8.745], [3.645, 3.14, 0.458], [4.913, 7.762, 2.549], [3.071, 0.7, 0.201]], "C": [[0.041, 1.598, 2.468], [1.073, 4.823, 8.393], [8.095, 6.475, 6.733], [5.563, 2.198, 6.067], [7.281, 7.52, 9.1], [7.023, 0.712, 4.233], [7.042, 4.975, 8.803], [5.31, 2.443, 2.827], [2.398, 4.191, 5.782], [2.817, 5.033, 3.05], [7.638, 9.1, 6.749], [5.51, 7.358, 6.226], [3.456, 4.694, 0.61], [8.134, 8.428, 2.234], [3.11, 2.064, 8.522], [2.157, 0.085, 1.317], [4.695, 4.561, 7.205], [2.708, 7.048, 6.089]], "H": [[0.572, 7.603, 7.708], [7.05, 8.558, 2.114], [0.621, 3.075, 0.742], [4.251, 5.142, 4.945], [6.291, 7.27, 0.389], [2.168, 7.594, 6.864], [0.163, 5.405, 8.511], [5.13, 2.612, 5.158], [4.011, 1.015, 4.14]], "N": [[1.746, 6.817, 0.928], [0.513, 4.031, 2.835], [4.35, 8.98, 9.118], [4.095, 6.675, 8.281], [4.079, 7.04, 1.623], [7.463, 3.426, 1.671], [2.182, 7.554, 3.461], [9.003, 7.729, 4.749], [5.258, 7.124, 3.749], [8.223, 5.83, 1.851], [8.011, 1.106, 0.207], [0.973, 8.389, 8.201], [5.497, 5.021, 2.524], [2.464, 2.48, 2.495], [5.26, 9.114, 2.339], [6.772, 5.502, 4.765]]}}, "structure_relaxed_by_dft": {"cubic_cell_side_angstrom": 9.128, "positions_angstrom": {"B": [[1.187, 8.483, 4.237], [9.011, 5.342, 3.034], [7.212, 9.005, 8.387], [0.706, 3.338, 8.561], [1.789, 5.84, 5.579], [8.947, 3.859, 6.055], [9.066, 5.519, 5.975], [8.686, 1.192, 6.764], [4.919, 7.87, 4.906], [6.084, 8.737, 6.831], [8.18, 8.712, 3.8], [4.806, 0.629, 1.184], [3.845, 4.619, 6.035], [4.846, 0.727, 6.382], [2.935, 4.825, 4.499], [1.786, 6.124, 3.62], [8.176, 5.032, 4.613], [6.986, 3.397, 8.102], [8.498, 0.582, 1.51], [1.334, 1.382, 6.19], [7.216, 2.403, 0.46], [1.443, 8.102, 0.373], [9.081, 1.813, 8.337], [7.56, 4.827, 1.082], [8.03, 7.174, 1.361], [5.882, 5.82, 3.655], [6.684, 6.363, 5.933], [8.311, 7.859, 6.094], [1.625, 1.273, 2.211], [1.405, 3.067, 6.166], [5.531, 3.194, 7.259], [4.957, 2.305, 1.178], [8.363, 1.49, 4.064], [6.008, 4.769, 7.811], [2.17, 0.358, 5.243], [3.88, 0.205, 5.089], [2.862, 8.003, 4.818], [5.359, 0.467, 8.139], [2.543, 7.688, 1.949], [1.752, 2.091, 7.795], [0.656, 0.836, 3.698], [8.291, 2.881, 7.268], [6.048, 3.677, 2.454], [4.022, 5.412, 1.97], [4.451, 1.877, 7.623], [6.536, 0.941, 5.738], [5.885, 1.004, 3.239], [1.923, 3.779, 2.815], [4.164, 6.962, 6.849], [0.27, 6.264, 4.454], [3.866, 2.455, 2.365], [4.208, 7.52, 0.238], [9.054, 2.287, 5.457], [7.533, 6.336, 8.143], [4.064, 5.271, 8.491], [1.2, 4.716, 6.823], [8.8, 3.053, 2.29], [0.922, 0.613, 7.629], [2.045, 5.507, 0.313], [5.702, 2.217, 8.77], [3.609, 3.16, 0.46], [4.915, 7.774, 2.554], [3.099, 0.695, 0.212]], "C": [[0.043, 1.603, 2.419], [1.082, 4.889, 8.385], [8.09, 6.478, 6.73], [5.546, 2.203, 6.06], [7.27, 7.527, 9.089], [7.02, 0.661, 4.235], [7.05, 4.953, 8.788], [5.343, 2.423, 2.84], [2.411, 4.221, 5.798], [2.808, 5.042, 3.042], [7.657, 9.11, 6.762], [5.542, 7.368, 6.241], [3.434, 4.698, 0.621], [8.125, 8.418, 2.239], [3.131, 2.05, 8.532], [2.178, 0.085, 1.311], [4.69, 4.581, 7.222], [2.764, 7.015, 6.072]], "H": [[0.514, 7.651, 7.729], [7.054, 8.602, 2.03], [0.578, 3.066, 0.62], [4.307, 5.064, 4.927], [6.279, 7.275, 0.395], [2.221, 7.535, 6.878], [0.167, 5.474, 8.509], [5.059, 2.61, 5.173], [3.932, 1.014, 4.199]], "N": [[1.738, 6.821, 0.95], [0.535, 4.038, 2.769], [4.363, 8.967, 9.127], [4.074, 6.688, 8.279], [4.073, 7.051, 1.634], [7.481, 3.409, 1.629], [2.186, 7.563, 3.47], [9.009, 7.755, 4.751], [5.269, 7.142, 3.748], [8.229, 5.829, 1.822], [8.014, 1.1, 0.207], [0.998, 8.411, 8.201], [5.49, 5.019, 2.525], [2.467, 2.449, 2.566], [5.282, 0.002, 2.332], [6.782, 5.513, 4.766]]}}, "run_times": ["melt and quenches on learned NEPs in LAMMPS, and an anneal on PET-MAD-S 1.6, 6 runs (106 to 108 atoms): 6,248 to 6,884 s each on 4 vCPUs (AMD EPYC).", "r²SCAN+rVV10 relaxation in VASP, 6 runs (106 to 108 atoms): 292 to 818 s each on 16 vCPUs (AMD EPYC, Intel Xeon).", "r²SCAN response to a field in VASP, 3 runs (106 atoms): 337 to 850 s each on 16 vCPUs (AMD EPYC, Intel Xeon).", "r²SCAN+rVV10 force constants in VASP, 3 runs (106 atoms): 313 to 718 s each on 16 vCPUs (AMD EPYC).", "r²SCAN+rVV10 elastic constants in VASP, 6 runs (106 to 108 atoms): 606 to 955 s each on 16 vCPUs (AMD EPYC).", "HSE06 levels in VASP, 4 runs (106 atoms): 42 to 83 s each on 16 vCPUs (AMD EPYC).", "r²SCAN optical spectrum in VASP, 4 runs (106 atoms): 166 to 230 s each on 16 vCPUs (AMD EPYC, Intel Xeon).", "r²SCAN response to a field in VASP, with no result: 4,113 s on 16 vCPUs (AMD EPYC)."]}